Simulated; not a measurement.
{"formula": "La3Rh7B2", "space_group": "I4/mmm", "property": "orbital make-up of the electronic states", "method": {"name": "r²SCAN, with Löwdin's projections of the states", "program": "our DFT code", "known_error": "In our tests on 61 crystals, our DFT code and VASP agreed within 0.05 eV on a centre and 1 point on a share nine times in ten, but another choice of orbitals often changes a share by 10 to 60% of itself, and typically moves a centre by 0.1 eV, or by 0.3 for an early metal's d and 0.7 for a metal's p."}, "notes": ["Our DFT code projects the states on free atoms' orbitals, made orthogonal by Löwdin's method, and our own script averages over energy, so counts and shares are approximate.", "A shell's centre is the mean energy of the middle 80% of its filled states, over all its element's atoms, and its marks are the means around their 10% and 90% points. Its count includes its share of the bonds, so a formally empty shell has one too.", "Energies are from the Fermi level, and states are counted down to −12 eV, or −17 for La 5d and B 2p. A shell may have gaps between its marks, so its centre is a mean and needn't be a level. Weight in a distant band can pull a mark far out, and the centre too.", "Densities of states are of both spins, and are converged to about 5%, except beside narrow peaks and in dips. Those at the Fermi level are averaged over about 0.1 eV, so beside a steep edge they take in its tail.", "The rest of the states lies in shells that aren't named, such as most elements' outer s, or in no orbital, as between the atoms. Most metals' empty p shells aren't projected on, so their neighbours' counts and shares take in part of that weight.", "The d shell of La is wide enough to take in part of the neighbours' states, so its weight in the filled states and at the Fermi level can be too high.", "The f shell of La is empty in the free atom, so its count is mixed in from other states, and its weight in the filled states and at the Fermi level depends much on the projection."], "caution": "The crystal's structure or ground state is in some doubt; see the notes after the results.", "values": {"filled_shells": {"La 5d": {"electrons_per_atom": 2.1, "centre_eV": -2.32, "lower_mark_eV": -4.5, "upper_mark_eV": -0.5}, "La 4f": {"electrons_per_atom": 0.3, "centre_eV": -1.69, "lower_mark_eV": -3.5, "upper_mark_eV": -0.5}, "Rh 4d": {"electrons_per_atom": 8.3, "centre_eV": -2.24, "lower_mark_eV": -4.4, "upper_mark_eV": -0.7}, "B 2p": {"electrons_per_atom": 2.3, "centre_eV": -4.29, "lower_mark_eV": -5.7, "upper_mark_eV": -1.5}}, "states_at_the_fermi_level_per_eV_per_atom": 0.68, "mean_states_per_eV_per_atom_in_ranges_from_the_fermi_level": {"−1.5 to 0 eV": 1.26, "−0.3 to 0 eV": 0.86, "0 to 0.3 eV": 0.37, "0 to 1.5 eV": 0.31}, "shares_at_the_fermi_level_percent": {"Rh 4d": 76, "La 5d": 10, "B 2p": 4, "La 4f": 1, "the rest": 9}, "states_at_the_fermi_level_per_eV_per_atom_of_its_element": {"La 5d": 0.27, "La 4f": 0.036, "Rh 4d": 0.89, "B 2p": 0.15}}, "structure": {"cell": {"a": 4.272, "c": 22.27}, "sites": [["La", "2a", 0, 0, 0], ["La", "4e", 0, 0, 0.1958], ["Rh", "2b", 0, 0, 0.5], ["Rh", "4e", 0, 0, 0.3141], ["Rh", "8g", 0, 0.5, 0.0983], ["B", "4e", 0, 0, 0.4063]], "relaxed_in": "r²SCAN", "starting_structure": "a calculated one from the Alexandria database"}, "ground_state": {"method": "r²SCAN", "program": "our DFT code", "energy_above_hull_meV_per_atom": 72, "magnetic_order": "ferromagnetic", "kind_of_order_is_decided_in_this_method": false}, "notes_on_the_results": {"notes": ["Within 1.5 eV of the Fermi level the density of states, per eV and atom and averaged over about 0.1 eV, is highest (2.62) at −1.35 eV. Within 1.5 eV of the Fermi level it is lowest (0.061) at +0.60 eV.", "The remaining notes are on the crystal's structure and ground state.", "The magnetic order is undecided, since the lowest states are too close to rank with confidence. DFT often gives a metal weak moments that the real one lacks, so this one's may not be real."]}, "run_times": {"this_property": ["Our DFT code, r²SCAN single point with density of states (12 atoms, 9×9×9 k-mesh, 16×16×16 k-mesh for the density of states, spin-polarised): 2.9 min on 16 vCPUs (Intel Xeon)."]}}